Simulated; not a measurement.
{"formula": "CrFeNi2", "space_group": "P4/mmm", "property": "Bader charges", "method": {"name": "r²SCAN, with Bader's analysis of the density", "program": "our DFT code", "known_error": "In our tests on over 100 crystals, our DFT code's and VASP's mean charges of an element differed by 0.01 e in the median, and by about 0.3 e at most, in perchlorates, where our DFT code's match a calculation with all the electrons."}, "notes": ["A Bader charge is not an oxidation state: in a salt it's usually smaller, and in an alloy it also counts how the atoms share the space.", "Our own script averages the atoms' charges, and gives any maximum of the density on a bond between two like atoms of a non-metal or metalloid to those atoms.", "Electrons between the atoms, as in an electride, count as an atom's unless the density has a maximum there.", "The remaining notes are on the crystal's structure and ground state.", "r²SCAN puts the magnetic metals Cr, Fe and Co too low in energy beside many of their compounds, so one that has been made can seem unstable, most of all where that element is among its competing phases.", "r²SCAN can give a metal moments that are too large, or that the real one lacks, and can choose the wrong order."], "values": {"mean_charges_e": {"Cr": 0.73, "Fe": 0.18, "Ni": -0.46}, "mean_basin_volumes_Å3": {"Cr": 10.2, "Fe": 11.3, "Ni": 12.1}}, "structure": {"cell": {"a": 3.591, "c": 3.542}, "sites": [["Cr", "1a", 0, 0, 0], ["Fe", "1c", 0.5, 0.5, 0], ["Ni", "2e", 0, 0.5, 0.5]], "relaxed_in": "r²SCAN", "starting_structure": "a calculated one from the Alexandria database"}, "ground_state": {"method": "r²SCAN", "program": "our DFT code", "energy_above_hull_meV_per_atom": 83, "magnetic_order": "ferrimagnetic"}, "run_times": {"this_property": ["Our DFT code, r²SCAN single point with Bader charges (4 atoms, 4,394 k-points, spin-polarised): 78 s on 4 vCPUs (AMD EPYC)."]}}